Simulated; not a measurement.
{"formula": "Ti6PtBi", "space_group": "Pm-3", "property": "relaxed structure and formation energy", "method": {"name": "r²SCAN", "program": "our DFT code", "known_error": "On alloys and other crystals with few anions or none in our tests, it missed measured formation enthalpies by 0.05 eV per atom and volumes by 1.5% on average. Its competing phases and elements may have used any of our builds. Put on one zero, their energies agreed within 0.13 meV per atom in nine of ten, but about one magnetic run in fifty ended in another state."}, "notes": ["A learned potential took the relaxation's first steps, and DFT finished it. No distortion of lower symmetry was looked for, except any that an order of spins or orbitals brings, so the crystal may be unstable against one.", "The values with spin–orbit coupling rest on a further run, with no atom moved and the spins started along c. All the others leave it out. In our tests on six compounds, our DFT code and VASP differed by 0.01 eV per atom on average in the coupling's effect on the formation energy.", "The hull is built from a list of measured and predicted phases of these elements, in the same method. Most of those were relaxed by a learned potential and then loosely by DFT, which in a few left the potential's cell as it was.", "In our tests the cohesive energies of 22 transition metals missed by 0.4 eV per atom on average, and a compound carries its elements' errors in proportion.", "Without spin–orbit coupling, which lowers free atoms of Tl, Pb, Bi and Po, the cohesive energy is too high.", "The states at the Fermi level are averaged over about 0.1 eV.", "The formation energy is relative to ω-Ti (lower in r²SCAN than its usual form), fcc Pt and rhombohedral Bi.", "Our list of phases has no other structure of this formula, so none was compared."], "caution": "Some of these results are doubtful; see the notes after them.", "structure": {"cell": {"a": 5.15}, "sites": [["Ti", "6f", 0.2372, 0, 0.5], ["Pt", "1a", 0, 0, 0], ["Bi", "1b", 0.5, 0.5, 0.5]], "relaxed_in": "r²SCAN", "before_relaxation": {"source": "a calculated one from the Open Quantum Materials Database", "space_group": "Pm-3", "cell": {"a": 5.146}, "sites": [["Ti", "6f", 0.2363, 0, 0.5], ["Pt", "1a", 0, 0, 0], ["Bi", "1b", 0.5, 0.5, 0.5]]}}, "values": {"formation_energy_eV_per_atom": -0.42, "energy_above_hull_meV_per_atom": 22, "cohesive_energy_eV_per_atom": 4.93, "band_gap_eV": 0.0, "states_at_fermi_level_per_eV_per_atom": 0.69, "unenhanced_sommerfeld_coefficient_mJ_per_K2_per_mol_of_atoms": 1.62, "density_g_per_cm3": 8.41, "volume_Å3_per_atom": 17.07, "magnetic_order": "antiferromagnetic", "kind_of_order_is_decided_in_this_method": false, "net_moment_μB_per_formula_unit": 0.0, "formation_energy_with_spin_orbit_eV_per_atom": -0.408, "band_gap_with_spin_orbit_eV": 0.0, "states_at_fermi_level_with_spin_orbit_per_eV_per_atom": 0.69, "dimensions_of_bonding": 3, "is_polar": false, "nearest_neighbours_Å": {"Ti–Ti": 2.44, "Ti–Pt": 2.85, "Ti–Bi": 2.91}, "neighbours": {"Ti": "10 Ti (1 at 2.44, 1 at 2.71 and 8 at 3.15 Å), 2 Pt at 2.85 Å and 2 Bi at 2.91 Å", "Pt": "12 Ti at 2.85 Å [distorted icosahedron]", "Bi": "12 Ti at 2.91 Å [icosahedron]"}, "lowest_mixture_of_other_formulas": [{"formula": "Ti3Bi", "space_group": "C2/m", "share_of_atoms": 0.5, "formation_energy_eV_per_atom": -0.189, "structure_is_from": "our own calculations"}, {"formula": "Ti3Pt", "space_group": "Pm-3n", "share_of_atoms": 0.5, "formation_energy_eV_per_atom": -0.694, "structure_is_from": "the Materials Project"}], "energy_above_that_mixture_meV_per_atom": 22}, "notes_on_the_results": {"notes": ["The relaxed crystal is itself among the listed phases, one from OQMD.", "The magnetic order is undecided, since the lowest states are too close to rank with confidence. Only some starts reach its moments, and DFT often gives such a metal moments that the real one lacks, so this one's may not be real."]}, "run_times": {"relaxation_and_ground_state": ["The learned potential PET-MAD, first guess at the structure, which DFT may not use (8 atoms): 18 s on 4 vCPUs (Intel Xeon).", "Our DFT code, r²SCAN single point, 10 runs (8 atoms): from 8 s (5×5×5 k-mesh, spin-polarised) to 41 s (432 k-points, spin-polarised, light settings) on 4 vCPUs (AMD EPYC), summing to 3.0 min.", "Our DFT code, r²SCAN single point, 6 runs (spin-polarised): from 11 s (8 atoms, 432 k-points, light settings) to 47 s (16 atoms, 432 k-points) on 16 vCPUs (AMD EPYC), summing to 2.3 min.", "Our DFT code, r²SCAN relaxation (8 atoms, 250 k-points, 5 steps): 12 s on 4 vCPUs (AMD EPYC).", "Our DFT code, r²SCAN relaxation (16 atoms, 432 k-points, spin-polarised, 4 steps): 62 s on 16 vCPUs (AMD EPYC).", "Our DFT code, r²SCAN single point with band energies (16 atoms, 432 k-points, bands at 154 k-points, spin-polarised): 60 s on 16 vCPUs (AMD EPYC).", "Our DFT code, r²SCAN single point with density of states (16 atoms, 64 k-points, 512-point k-mesh for the density of states, spin-polarised): 24 s on 16 vCPUs (AMD EPYC).", "Our DFT code, r²SCAN+SOC single point with density of states (16 atoms, 64 k-points, 512-point k-mesh for the density of states): 85 s on 16 vCPUs (AMD EPYC).", "Together these used 1.9 vCPU-hours."]}}